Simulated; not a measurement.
{"material": "amorphous SiO₂/largely crystalline HfO₂ with an oxide layer of 75% Lu and 25% Sc", "family": "dipole layers between amorphous silica and largely crystalline hafnia", "design": {"dopant": "Sc", "codopant": "Lu", "share": 75}, "added_cations_1e14_per_cm2": {"Lu": 5.44, "Sc": 1.81}, "method": "Learned potentials made this structure. NEP89 quenched the two films, and PET-MAD relaxed them, and then, with every mass set to 25 u, melted the middle of the stack at 5000 K, held it at 3200 K for 4.5 ps, cooled it to 1400 K in 9 ps and then to 100 K, and relaxed it. r²SCAN at 500 eV (PAW, Γ point, dipole correction) then relaxed it for up to 12 steps, towards 0.12 eV/Å. Atoms tagged 0 stayed where the potentials put them, and those tagged 2 moved as one body. The undoped stacks' and crystalline oxides' values were calculated beforehand in the DFT code, with the same PAW files. A threshold shift is the vacuum step of a blank, which is the same stack with a layer of HfO₂, less this stack's.", "check_against_measurements": "This method missed its check: for six elements, differences between mean shifts were 0.32 V off, where 0.25 was allowed and predicting no change gives 0.44. That supports a large change's direction, and not its size. The other quantities are unchecked. No measured shift was compared for Lu. Measured with Sc alone, in other stacks: −0.05 V for a whole film of its oxide, with fixed charge taken out (Adachi et al., ECS Transactions 11(4), 157, 2007).", "limits": "There is no silicon channel, gate metal or fixed charge, and the layer was put at the interface by hand. The potentials have no explicit long-range electrostatics. PET-MAD's energies favour large dipoles more than r²SCAN's do, so it probably exaggerates differences between layers. The slab's free faces can set its gap. The melt's height is fixed by an assumed volume for each oxide, which the added thickness mostly repeats.", "note": "This is one small glass. Its step scatters from glass to glass by 0.6 to 1.2 V, depending on the layer, so only the mean of many is a prediction. A state's shares are as the DFT code divides it among the atoms, and another division would give other shares.", "zero_of_the_shifts": "The blank only adds HfO₂ to HfO₂, which should shift nothing, yet its vacuum step lies 0.26 ± 0.05 V from that of the stack with no layer, for an unknown cause. So the zero of these shifts is unsure by about that much, and those from the blank were mostly more negative than the measured ones. This layer's mean shift is negative from the blank and positive from the stack with no layer, so the calculation doesn't show which way it moves a threshold.", "threshold_shift_of_all_cells_V": {"mean": -0.256, "standard_error": 0.078, "cells": 124, "mean_from_the_stack_with_no_layer": 0.012}, "r2SCAN": {"vacuum_step_hafnia_less_silica_eV": -1.645, "slab_gap_eV": 3.764, "highest_filled_state_shares": {"Si": 0.02, "O": 0.94, "Hf": 0.0, "Sc": 0.01, "Lu": 0.02}, "lowest_empty_state_shares": {"Si": 0.0, "O": 0.41, "Hf": 0.59, "Sc": 0.0, "Lu": 0.01}, "threshold_shift_V": -0.188, "largest_force_left_eV_per_angstrom": 0.111, "dopants": {"Lu": {"effective_coordination_number": 5.35, "oxygen_bond_angstrom": 2.196, "share_of_its_oxygens_on_Si": 0.48, "share_of_its_oxygens_on_Hf": 0.56}, "Sc": {"effective_coordination_number": 4.54, "oxygen_bond_angstrom": 2.041, "share_of_its_oxygens_on_Si": 0.4, "share_of_its_oxygens_on_Hf": 0.5}}, "Si_O_Si_bridges": 41, "oxygens_on_one_Si": 14, "O_O_bonds": 0}, "structure_from_the_learned_potentials": {"cell_angstrom": [10.5, 10.5, 29.0], "elements": "Si O O O O Si O Si O O O O O O O O Si O O O O Si Si O Si Si Si Si O O O O O O O O O Si O O O Si Si O O O Si O Si Si Si Si O O Si O O O O O O O Si Si O O Si Si O Si O O Hf O O O Hf O O Hf O Hf Hf Hf O O O Hf Hf Hf O O O O O O O O O O O Hf O Hf Hf O O O Hf Hf O Hf O Hf O O O O O Hf Hf O O O O O Hf O O O O Hf Hf O Hf O O O O O O O Hf Hf Sc O O O Lu Sc O Lu O O O O O O Lu Lu Lu O Lu O", "tags": "11111001100110100000000001110111011111111100100110011011011010110000000121211111112121121212121212212222112111111121222221222111221221112222122211111111111111111111", "positions_angstrom": [[2.601, 9.485, 10.771], [0.435, 0.174, 17.745], [9.981, 6.838, 14.275], [3.92, 10.352, 10.349], [4.384, 4.342, 11.013], [8.188, 0.898, 6.836], [1.486, 5.811, 5.187], [5.909, 6.201, 13.904], [0.245, 6.716, 11.815], [5.612, 6.841, 7.184], [10.018, 4.666, 8.447], [8.728, 5.124, 12.769], [2.524, 5.821, 12.182], [2.063, 1.444, 7.807], [8.727, 9.401, 10.442], [3.98, 1.221, 5.859], [5.26, 0.381, 6.43], [0.76, 6.857, 7.503], [5.217, 0.581, 8.03], [10.128, 4.132, 5.94], [8.543, 2.496, 7.163], [6.962, 6.324, 7.982], [1.515, 7.2, 6.097], [6.756, 0.891, 6.024], [4.861, 9.972, 9.138], [1.644, 6.618, 11.029], [0.478, 2.327, 11.24], [8.24, 3.682, 12.256], [9.312, 0.175, 5.862], [2.725, 2.728, 16.266], [2.741, 9.756, 16.571], [2.425, 7.884, 10.461], [3.102, 7.544, 6.31], [2.594, 9.542, 12.33], [5.894, 5.999, 12.272], [6.133, 4.715, 14.671], [6.248, 9.415, 9.744], [9.725, 0.663, 16.737], [1.449, 10.184, 9.92], [0.278, 1.807, 9.68], [6.336, 5.668, 9.447], [6.746, 3.179, 14.89], [1.259, 4.335, 5.901], [4.125, 8.691, 8.445], [1.544, 5.625, 9.778], [7.865, 5.227, 7.117], [2.407, 1.551, 6.177], [10.005, 9.478, 12.845], [8.622, 9.21, 12.078], [0.943, 5.465, 8.324], [9.067, 4.085, 7.196], [7.741, 9.187, 9.184], [7.634, 2.864, 13.552], [0.387, 9.993, 7.726], [9.401, 6.6, 12.808], [0.763, 6.082, 19.835], [1.448, 0.438, 5.481], [9.525, 3.009, 11.558], [8.78, 8.003, 18.276], [7.754, 7.709, 8.415], [1.795, 3.39, 11.368], [8.077, 10.421, 8.181], [5.908, 5.032, 10.926], [3.058, 4.256, 11.974], [0.643, 8.482, 5.544], [5.111, 9.277, 6.105], [0.287, 9.986, 6.103], [4.492, 8.036, 6.988], [2.027, 2.975, 5.443], [0.948, 0.635, 8.728], [1.867, 4.512, 7.404], [3.237, 3.838, 13.557], [8.43, 9.721, 22.274], [6.204, 4.465, 18.059], [4.549, 9.714, 23.76], [5.98, 2.722, 19.907], [10.095, 0.909, 19.71], [3.454, 1.024, 18.226], [7.758, 3.126, 16.156], [2.203, 6.157, 18.32], [6.223, 8.03, 18.005], [4.864, 7.938, 19.653], [0.595, 0.96, 23.371], [2.161, 9.571, 18.449], [7.315, 0.972, 21.991], [2.575, 6.11, 16.233], [8.619, 9.92, 20.019], [5.846, 0.967, 23.385], [3.605, 8.098, 15.796], [3.187, 6.205, 22.28], [3.456, 9.636, 20.077], [1.74, 9.707, 23.799], [5.365, 2.42, 15.309], [4.549, 6.209, 23.762], [5.979, 6.252, 19.956], [1.741, 6.204, 23.799], [0.715, 9.71, 20.014], [6.994, 6.221, 23.812], [1.744, 2.706, 23.798], [8.777, 6.158, 20.164], [4.599, 4.464, 21.797], [0.597, 7.958, 23.376], [4.595, 0.962, 21.799], [0.596, 4.457, 23.374], [2.405, 2.836, 18.319], [3.433, 6.203, 20.061], [4.552, 2.716, 23.754], [3.6, 4.486, 18.084], [7.373, 2.822, 18.38], [10.158, 7.866, 19.692], [0.801, 2.538, 19.615], [4.912, 0.959, 19.687], [4.425, 6.487, 14.552], [10.117, 4.403, 19.682], [9.842, 0.972, 21.787], [3.476, 2.805, 20.106], [9.846, 7.966, 21.792], [4.599, 7.957, 21.802], [9.799, 9.721, 23.745], [5.846, 4.467, 23.387], [8.432, 6.22, 22.28], [5.074, 9.531, 15.421], [7.317, 7.969, 21.994], [6.995, 2.718, 23.807], [6.992, 9.718, 23.804], [6.422, 0.962, 18.128], [4.904, 4.511, 19.7], [0.948, 4.373, 17.914], [2.068, 0.957, 21.983], [9.8, 6.215, 23.753], [9.087, 1.644, 17.92], [8.43, 2.721, 22.276], [3.185, 9.708, 22.281], [1.066, 7.881, 18.169], [7.406, 9.591, 18.392], [5.962, 9.691, 19.9], [9.844, 4.469, 21.791], [2.073, 7.956, 21.99], [7.317, 4.474, 21.996], [2.069, 4.457, 21.985], [8.689, 2.728, 20.122], [9.803, 2.717, 23.747], [5.848, 7.964, 23.389], [3.185, 2.709, 22.276], [3.892, 0.816, 15.873], [0.796, 1.386, 12.508], [8.501, 10.12, 16.416], [7.014, 3.865, 11.203], [1.451, 6.207, 14.294], [1.277, 9.916, 13.583], [2.078, 8.22, 14.582], [1.556, 2.482, 14.221], [3.581, 7.828, 18.02], [8.838, 4.483, 18.121], [8.323, 7.591, 12.179], [2.628, 0.735, 14.463], [10.333, 1.638, 15.603], [7.42, 9.933, 12.876], [9.885, 3.694, 16.329], [4.036, 4.381, 15.636], [7.47, 6.25, 18.437], [6.907, 7.258, 14.545], [7.089, 9.29, 14.775], [0.578, 4.3, 14.792]]}, "structure_after_r2SCAN": {"cell_angstrom": [10.5, 10.5, 29.0], "elements": "Si O O O O Si O Si O O O O O O O O Si O O O O Si Si O Si Si Si Si O O O O O O O O O Si O O O Si Si O O O Si O Si Si Si Si O O Si O O O O O O O Si Si O O Si Si O Si O O Hf O O O Hf O O Hf O Hf Hf Hf O O O Hf Hf Hf O O O O O O O O O O O Hf O Hf Hf O O O Hf Hf O Hf O Hf O O O O O Hf Hf O O O O O Hf O O O O Hf Hf O Hf O O O O O O O Hf Hf Sc O O O Lu Sc O Lu O O O O O O Lu Lu Lu O Lu O", "tags": "11111001100110100000000001110111011111111100100110011011011010110000000121211111112121121212121212212222112111111121222221222111221221112222122211111111111111111111", "positions_angstrom": [[2.592, 9.442, 10.705], [0.609, 0.147, 17.475], [10.009, 6.808, 14.319], [3.892, 10.358, 10.32], [4.527, 4.277, 10.88], [8.188, 0.898, 6.836], [1.486, 5.811, 5.187], [6.101, 6.173, 13.766], [0.397, 6.579, 11.953], [5.612, 6.841, 7.184], [10.018, 4.666, 8.447], [8.734, 5.102, 12.813], [2.727, 5.836, 12.047], [2.063, 1.444, 7.807], [8.826, 9.373, 10.344], [3.98, 1.221, 5.859], [5.26, 0.381, 6.43], [0.76, 6.857, 7.503], [5.217, 0.581, 8.03], [10.128, 4.132, 5.94], [8.543, 2.496, 7.163], [6.962, 6.324, 7.982], [1.515, 7.2, 6.097], [6.756, 0.891, 6.024], [4.861, 9.972, 9.138], [1.702, 6.582, 10.995], [0.58, 2.337, 11.165], [8.356, 3.683, 12.148], [9.312, 0.175, 5.862], [2.882, 2.723, 16.022], [2.907, 9.794, 16.31], [2.332, 7.866, 10.3], [3.102, 7.544, 6.31], [2.658, 9.347, 12.259], [6.008, 5.982, 12.146], [6.306, 4.675, 14.494], [6.258, 9.419, 9.746], [9.92, 0.667, 16.468], [1.426, 10.211, 9.942], [0.305, 1.854, 9.62], [6.36, 5.667, 9.388], [6.893, 3.129, 14.689], [1.259, 4.335, 5.901], [4.125, 8.691, 8.445], [1.522, 5.549, 9.791], [7.865, 5.227, 7.117], [2.407, 1.551, 6.177], [10.174, 9.376, 12.742], [8.794, 9.161, 11.964], [0.943, 5.465, 8.324], [9.067, 4.085, 7.196], [7.747, 9.182, 9.164], [7.718, 2.754, 13.339], [0.387, 9.993, 7.726], [9.452, 6.557, 12.844], [0.941, 6.099, 19.561], [1.448, 0.438, 5.481], [9.71, 3.135, 11.5], [8.982, 8.026, 17.971], [7.754, 7.709, 8.415], [1.954, 3.343, 11.39], [8.077, 10.421, 8.181], [6.022, 4.995, 10.832], [3.238, 4.267, 11.868], [0.643, 8.482, 5.544], [5.111, 9.277, 6.105], [0.287, 9.986, 6.103], [4.492, 8.036, 6.988], [2.027, 2.975, 5.443], [0.948, 0.635, 8.728], [1.867, 4.512, 7.404], [3.492, 3.872, 13.427], [8.628, 9.739, 21.973], [6.38, 4.469, 17.743], [4.747, 9.732, 23.459], [6.18, 2.747, 19.619], [10.304, 0.923, 19.423], [3.673, 1.037, 17.959], [7.95, 3.084, 15.911], [2.379, 6.163, 18.064], [6.411, 8.068, 17.692], [5.067, 7.956, 19.36], [0.794, 0.978, 23.07], [2.363, 9.582, 18.176], [7.513, 0.99, 21.69], [2.729, 6.087, 16.008], [8.832, 9.92, 19.734], [6.045, 0.985, 23.083], [3.765, 8.102, 15.573], [3.385, 6.223, 21.979], [3.672, 9.649, 19.792], [1.938, 9.725, 23.497], [5.537, 2.377, 15.137], [4.748, 6.227, 23.46], [6.175, 6.269, 19.641], [1.94, 6.223, 23.497], [0.93, 9.737, 19.744], [7.193, 6.239, 23.511], [1.943, 2.724, 23.496], [8.961, 6.179, 19.859], [4.798, 4.483, 21.495], [0.796, 7.976, 23.074], [4.794, 0.98, 21.498], [0.795, 4.476, 23.073], [2.593, 2.832, 18.053], [3.631, 6.219, 19.776], [4.751, 2.735, 23.452], [3.783, 4.484, 17.815], [7.568, 2.836, 18.091], [10.347, 7.896, 19.395], [0.998, 2.542, 19.351], [5.128, 0.973, 19.399], [4.649, 6.5, 14.439], [10.299, 4.422, 19.386], [10.04, 0.99, 21.486], [3.679, 2.821, 19.823], [10.045, 7.984, 21.49], [4.798, 7.975, 21.501], [9.998, 9.739, 23.444], [6.044, 4.485, 23.085], [8.631, 6.239, 21.978], [5.23, 9.518, 15.183], [7.516, 7.987, 21.693], [7.194, 2.737, 23.505], [7.19, 9.737, 23.502], [6.634, 0.972, 17.856], [5.104, 4.525, 19.406], [1.131, 4.374, 17.653], [2.267, 0.976, 21.682], [9.999, 6.234, 23.452], [9.318, 1.681, 17.636], [8.629, 2.74, 21.974], [3.384, 9.726, 21.98], [1.264, 7.894, 17.904], [7.606, 9.603, 18.125], [6.176, 9.695, 19.626], [10.042, 4.487, 21.489], [2.271, 7.974, 21.689], [7.515, 4.492, 21.694], [2.267, 4.475, 21.684], [8.881, 2.754, 19.825], [10.001, 2.735, 23.446], [6.046, 7.983, 23.088], [3.383, 2.727, 21.975], [4.09, 0.819, 15.613], [0.861, 1.32, 12.368], [8.672, 10.148, 16.177], [7.181, 3.879, 11.05], [1.511, 6.227, 14.137], [1.41, 9.919, 13.522], [2.166, 8.207, 14.471], [1.8, 2.505, 13.935], [3.766, 7.842, 17.744], [9.022, 4.505, 17.82], [8.486, 7.541, 12.049], [2.869, 0.758, 14.167], [10.546, 1.599, 15.318], [7.598, 9.918, 12.73], [10.08, 3.665, 16.059], [4.222, 4.405, 15.489], [7.667, 6.265, 18.109], [7.139, 7.209, 14.371], [7.247, 9.262, 14.609], [0.749, 4.27, 14.524]]}, "run_times": ["melt and quench of 2 cells with the learned potential PET-MAD, 64 runs (164 atoms): 2,024 to 5,140 s each on 4 vCPUs (AMD EPYC, Intel Xeon).", "r²SCAN relaxation, 128 runs (164 atoms): 130 to 1,020 s each on 16 vCPUs (AMD EPYC, Intel Xeon).", "HSE06 single point, 4 runs (164 atoms): 425 to 596 s each on 16 vCPUs (AMD EPYC)."]}